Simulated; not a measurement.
{"formula": "ZrTiO4", "space_group": "C2/m", "property": "relaxed structure and formation energy", "method": {"name": "r²SCAN", "program": "dft", "known_error": "On oxides and halides in our tests, it missed measured formation enthalpies by 0.07 eV per atom and volumes by 1% on average. Its competing phases and elements may have used one too. Put on one zero, their energies agreed within 0.13 meV per atom in nine of ten, but about one magnetic run in fifty ended in another state."}, "notes": ["A learned potential took the relaxation's first steps, and DFT finished it. No distortion of lower symmetry was looked for, except any that an order of spins or orbitals brings, so the crystal may be unstable against one.", "The hull is built from a list of measured and predicted phases of these elements, in the same method. Most of those were relaxed by a learned potential and then loosely by DFT, which in a few left the potential's cell as it was.", "In our tests the cohesive energies of 22 transition metals missed by 0.4 eV per atom on average, and a compound carries its elements' errors in proportion.", "A label such as O1 counts that element's sites, in the structure's order.", "The formation energy is relative to ω-Zr (lower in r²SCAN than its usual form), ω-Ti (lower in r²SCAN than its usual form) and O₂ molecules.", "In a wide-gap oxide of Ti, V, Nb, Ta, Mo or W, the gap in r²SCAN is typically 0 to 15% below the measured edge of absorption, by our tests."], "structure": {"cell": {"a": 12.681, "b": 3.86, "c": 6.814, "beta": 106.54}, "sites": [["Zr", "4i", 0.1959, 0, 0.2757], ["Ti", "4i", 0.0961, 0, 0.7012], ["O", "4i", 0.0551, 0, 0.3692], ["O", "4i", 0.1338, 0, 0.9795], ["O", "4i", 0.2554, 0, 0.6459], ["O", "4i", 0.369, 0, 0.3059]], "relaxed_in": "r²SCAN", "before_relaxation": {"source": "a calculated one from the Alexandria database", "space_group": "C2/m", "cell": {"a": 12.809, "b": 3.898, "c": 6.904, "beta": 106.62}, "sites": [["Zr", "4i", 0.1956, 0, 0.2752], ["Ti", "4i", 0.0961, 0, 0.7018], ["O", "4i", 0.0546, 0, 0.3686], ["O", "4i", 0.1331, 0, 0.9787], ["O", "4i", 0.2554, 0, 0.6462], ["O", "4i", 0.3688, 0, 0.305]]}}, "values": {"formation_energy_eV_per_atom": -3.463, "energy_above_hull_meV_per_atom": 72, "cohesive_energy_eV_per_atom": 7.09, "band_gap_eV": 3.57, "gap_is_direct": false, "least_direct_gap_eV": 3.79, "density_g_per_cm3": 4.22, "volume_Å3_per_atom": 13.32, "magnetic_order": "none", "dimensions_of_bonding": 3, "is_polar": false, "nearest_neighbours_Å": {"Ti–O": 1.82, "Zr–O": 1.95}, "neighbours": {"Zr": "6 O (5 at 1.95 to 2.15 and 1 at 2.42 Å) [ZrO₆ octahedron, uneven bonds, angles 74 to 106°]", "Ti": "6 O at 1.82 to 2.17 Å [TiO₆ octahedron, uneven bonds, angles 77 to 103°]", "O1": "2 Ti at 1.84 and 2.17 Å and 1 Zr at 2.06 Å", "O2": "1 Ti at 1.82 Å and 1 Zr at 1.95 Å (Ti–O–Zr 172°)", "O3": "3 Zr (2 at 2.05 and 1 at 2.42 Å) and 1 Ti at 2.16 Å", "O4": "2 Ti at 1.98 Å and 1 Zr at 2.15 Å"}, "shortest_distances_of_other_pairs_Å": {"Ti–Ti": 3.11, "Zr–Ti": 3.24, "Zr–Zr": 3.54}, "lowest_mixture_of_other_formulas": [{"formula": "TiO2", "space_group": "I4_1/amd", "share_of_atoms": 0.5, "formation_energy_eV_per_atom": -3.326, "structure_is_from": "the Materials Project"}, {"formula": "ZrO2", "space_group": "P2_1/c", "share_of_atoms": 0.5, "formation_energy_eV_per_atom": -3.742, "structure_is_from": "the Materials Project"}], "energy_above_that_mixture_meV_per_atom": 72}, "measured": ["Measured on ZrTiO4 (alloy, Pbcn): band gap 3.65 eV (diffuse reflectance at room temperature).", "Measured on ZrTiO4 (orthorhombic, Pbcn): density 5.15 g/cm³ (theoretical density from unit cell).", "Measured on ZrTiO4 (orthorhombic alpha-PbO2 type, disordered, Pbcn): formation enthalpy -2015 kJ/mol (powder, 298 K, oxide-melt solution calorimetry with tabulated oxide enthalpies).", "Measured on ZrTiO4 (alloy, Pbcn): formation enthalpy -2024 kJ/mol (298.15 K, oxide-melt solution calorimetry).", "Measured on ZrTiO4 (alloy, Pbcn): formation enthalpy -2024 kJ/mol (298 K, oxide-melt solution calorimetry)."], "notes_on_the_results": {"notes": ["Through its 6 O, Zr shares edges with 2 Zr and 3 Ti, and corners with 2 Zr (Zr–O–Zr 141°) and 2 Ti. Through its 6 O, Ti shares edges with 3 Zr and 1 Ti, and corners with 2 Zr and 2 Ti (Ti–O–Ti 153°).", "Another structure of this formula, one from Alexandria in space group P2/c, lies 67 meV per atom below the crystal. That structure has a formation energy of −3.529 eV per atom and 10.6 Å³ per atom, and is listed with 12 atoms in its primitive cell. On its own mesh of k-points, that structure's gap is 3.5 eV in r²SCAN.", "The TiO₂ in the mixture lies 14 meV per atom below its usual form, which is in space group P4_2/mnm (COD 9001681).", "No moments survive from a start with parallel spins.", "The band gap is indirect, from a point near k = (0.94, 0.25, −0.47) to the zone-boundary point k = (0, 0, 0.5). The least direct gap lies at a point near k = (0.05, 0.26, 0.49). Here k is in the reciprocal axes of the conventional cell."]}, "run_times": {"relaxation_and_ground_state": ["The learned potential PET-MAD, first guess at the structure, which DFT may not use (12 atoms): 16 s on 4 vCPUs (Intel Xeon).", "r²SCAN single point, 2 runs (12 atoms): 12 s (72 k-points, spin-polarised) and 21 s (240 k-points) on 4 vCPUs (AMD EPYC).", "r²SCAN relaxation (12 atoms, 72 k-points, 5 steps): 9 s on 16 vCPUs (AMD EPYC).", "r²SCAN single point with band energies (12 atoms, 72 k-points, bands at 138 k-points): 9 s on 16 vCPUs (AMD EPYC).", "r²SCAN single point with band energies, 2 runs (12 atoms, 72 k-points): 11 s (bands at 45 k-points) and 17 s (bands at 60 k-points) on 4 vCPUs (AMD EPYC).", "Together these used 9.9 vCPU-minutes."]}}